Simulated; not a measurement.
{"formula": "In4SnSe4", "space_group": "Pa-3", "property": "band gap under pressure", "method": {"name": "r²SCAN+rVV10, from cells of slightly less and more volume with the shape and atoms relaxed, at 0 K", "program": "dft", "known_error": "In our tests of r²SCAN on nine mostly stiff crystals without moments, the gap's dE/d ln V was on average 1.0 eV from the measured one and its dE/dP 7 meV per GPa, though a soft crystal's error per GPa can be many times that."}, "notes": ["The slopes leave out spin–orbit coupling, which can change them.", "The remaining notes are on the crystal's structure and ground state.", "The gap in r²SCAN+rVV10 is typically 20 to 30% too narrow, by our tests.", "With spin–orbit coupling a gap in r²SCAN+rVV10 is usually too narrow, so it needn't be nearer the real one than the gap without."], "caution": "The crystal's structure or ground state is in some doubt; see the notes after the results.", "values": {"gap_slope_with_pressure_meV_per_GPa": 95.5, "gap_slope_with_log_volume_eV": -2.87, "least_direct_gap_slope_with_log_volume_eV": -2.87, "hydrostatic_bulk_modulus_GPa": 30.0}, "structure": {"cell": {"a": 12.774}, "sites": [["In", "8c", 0.225, 0.225, 0.225], ["In", "24d", 0.0326, 0.5685, 0.7258], ["Sn", "8c", 0.0981, 0.0981, 0.0981], ["Se", "8c", 0.4254, 0.4254, 0.4254], ["Se", "24d", 0.072, 0.7352, 0.1733]], "relaxed_in": "r²SCAN+rVV10", "starting_structure": "a calculated one from the Materials Project"}, "ground_state": {"method": "r²SCAN+rVV10", "program": "dft", "energy_above_hull_meV_per_atom": 0, "band_gap_eV": 1.37, "band_gap_with_spin_orbit_eV": 1.25, "magnetic_order": "none"}, "notes_on_the_results": {"notes": ["With 2% less and more volume (steps of 0.02 in ln V), and the shape and atoms relaxed, the pressure changes by +0.63 and −0.57 GPa, which is a bulk modulus of 30.0 GPa.", "The r²SCAN+rVV10 gap changes by +57 meV when squeezed and by −58 meV when stretched, so dE/d ln V is −2.87 eV and dE/dP is 95.5 meV per GPa.", "The gap stays direct, so the least direct gap has nearly the same slope.", "The remaining notes are on the crystal's structure and ground state.", "The ground state's band edges weren't searched for again with spin–orbit coupling, so its gap with that may be too wide."]}, "run_times": {"this_property": ["r²SCAN+rVV10 relaxation in a fixed cell, 3 runs (72 atoms, 3×3×3 k-mesh, 4 steps): 63 s to 1.8 min each on 16 vCPUs (AMD EPYC), summing to 4.1 min.", "r²SCAN+rVV10 single point with band energies, 3 runs (72 atoms, bands at 24 k-points): from 70 s (4 k-points) to 86 s (2×2×2 k-mesh) on 16 vCPUs (AMD EPYC), summing to 3.9 min.", "Together these used 2.1 vCPU-hours."]}}